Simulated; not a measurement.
{"formula": "In2AlAs3", "space_group": "I-4m2", "property": "point defect", "of": {"defect": "As on Al's site"}, "method": {"name": "DD-RSH-CAM supercell at one k-point, with the atoms held where r²SCAN+rVV10 left them after a search in PBEsol, and corrected for its size", "program": "VASP 6.6.1, with our DFT code for the band gap and the permittivities, our DFT code for the step to the valence-band top, and pydefect 0.10.1 for the correction", "known_error": "This sort of defect wasn't checked systematically, but donors' levels deeper than 0.1 eV were 0.4 eV from measured ones on average, and anion vacancies' 0.2 eV. Any check of this hybrid's levels against measurement, here or in the notes, used r²SCAN's step from the supercell's highest filled level to the valence-band top. None was repeated with the hybrid's own step, which is used here. That step is calculated in our DFT code, and is taken to be the same in VASP."}, "notes": ["Charges from +2 to −4 were calculated, in a supercell of 54 atoms whose images lie 12.6 Å apart. There, at one mean-value k-point, away from Γ, VASP relaxed 26 defect structures with PBEsol, and then, with r²SCAN+rVV10, the best at each charge that the defect held. A relaxation stops, often at its first step in the second functional, once it is predicted to gain under 4 meV more in the first or 8 meV in the second, and that gain is counted. One that runs out of steps may have up to 50 meV left. The size correction (after Kumagai and Oba) uses a static permittivity of 12.9 to 13.2 by axis.", "Only the nearest neighbours are listed, so longer bonds may be left out."], "caution": "Some of these results are doubtful; see the notes after them.", "structure": {"cell": {"a": 4.196, "c": 17.837}, "sites": [["In", "4e", 0, 0, 0.3374], ["Al", "2a", 0, 0, 0], ["As", "2c", 0, 0.5, 0.25], ["As", "4f", 0, 0.5, 0.5742]], "relaxed_in": "r²SCAN+rVV10", "starting_structure": "a calculated one, made by putting other elements into a structure from the Materials Project or the Crystallography Open Database and relaxing it with the learned potential PET-OMat"}, "values": {"host_band_gap_eV": 1.25, "stable_charges": [2, 1, 0], "transition_levels": [{"charges": "+2/+1", "above_valence_band_eV": 0.27, "below_conduction_band_eV": 0.98}, {"charges": "+1/0", "above_valence_band_eV": 0.66, "below_conduction_band_eV": 0.59}]}, "ground_state": {"method": "r²SCAN+rVV10", "program": "our DFT code", "energy_above_hull_meV_per_atom": 13, "magnetic_order": "none"}, "notes_on_the_results": {"notes": ["VASP then ran DD-RSH-CAM on four of the defect's structures and on the perfect cell, with the atoms held. Those are the states that were stable in r²SCAN or might become so, and the hybrid hasn't tested any other charge. The valence-band top is the perfect cell's highest level, moved by DD-RSH-CAM's own step from its k-point to the true top, and the gap of 1.3 eV is DD-RSH-CAM's by our DFT code. The step from the perfect cell's highest filled level to the valence-band top is 0.23 eV, by two DD-RSH-CAM runs in our DFT code on r²SCAN+rVV10's structures: the perfect supercell at its one k-point, and the crystal's own cell on a k-mesh. Having only one k-point shifts that level, usually downwards through the exact exchange, and counting the step from it cancels that error. DD-RSH-CAM's share of exact exchange falls from 100% at short range to 10% at long range, which is the inverse of the crystal's electronic permittivity, and is half way between at 0.4 Å.", "As the Fermi level rises through the gap, the defect's charge goes from +2 to +1, then 0. (+2/+1) lies 0.27 eV above the valence-band top and 0.98 eV below the conduction-band bottom. (+1/0) lies 0.66 eV above the valence-band top and 0.59 eV below the conduction-band bottom. No negative state was found to be stable in the gap (though the crossing (0/−1) lies only 0.46 eV inside the conduction band).", "Counting from the valence-band top, the study from r²SCAN+rVV10's energies, in HSE06's gap of 1.1 eV, has (+2/+1) at 0.10 eV; (+1/0) at 0.52 eV. That puts (+2/+1) 1.02 eV and (+1/0) 0.60 eV below HSE06's conduction-band bottom.", "At a charge of +2, it has 4 As at 2.51 Å, where Al had 4 As at 2.48 Å. At a charge of +1, with one unpaired electron and 78% of the atoms' spin on five As, it has 4 As at 2.53 to 2.58 Å, where Al had 4 As at 2.48 Å. At a charge of 0, it has 4 As at 2.55 to 2.64 Å, where Al had 4 As at 2.48 Å.", "That near the valence-band top, and at so high a charge, (+2/+1) may not lie in the gap at all, given the error of the correction for the cell's size.", "The remaining notes are on the crystal's structure and ground state.", "At its size, the gap in r²SCAN+rVV10 is typically 20 to 40% too narrow, by our tests, and can be under half the real one."]}, "run_times": {"this_property": ["Our DFT code, r²SCAN DFPT permittivity and Born charges with their ground state (6 atoms, 144 k-points, 576-point k-mesh for the density and further k-points of its own for the field's response): 2.1 min on 4 vCPUs (AMD EPYC).", "Our DFT code, RPA@r²SCAN dielectric matrix at one q-point with its ground state (6 atoms, 9 k-points, 655 empty bands, 150 eV screening cutoff): 17 s on 16 vCPUs (AMD EPYC).", "Our DFT code, DD-RSH-CAM single point (6 atoms, 147 k-points): 52 s on 16 vCPUs (AMD EPYC).", "Our DFT code, r²SCAN single point, 2 runs (6 atoms): 9 s (243 k-points) and 10 s (64 k-points) on 4 vCPUs (AMD EPYC).", "Our DFT code, r²SCAN single point with band energies, 2 runs (6 atoms, 144 k-points): 7 s (bands at 3 k-points) and 16 s (bands at 87 k-points) on 4 vCPUs (AMD EPYC).", "Our DFT code, HSE06 single point (6 atoms, 147 k-points): 22 s on 16 vCPUs (AMD EPYC 9R45).", "Our DFT code, r²SCAN single point with band energies (6 atoms, 147 k-points, bands at 4 k-points): 6 s on 4 vCPUs (AMD EPYC 9R45).", "Our DFT code, r²SCAN DFPT Γ-point phonons, permittivity and Born charges with their ground state (6 atoms, 144 k-points, 576-point k-mesh for the density and further k-points of its own for the field's response): 3.1 min on 4 vCPUs (Intel Xeon 6975P-C).", "pydefect, finite-size charge corrections, 32 runs: 1 to 4 s each on 4 vCPUs, summing to 80 s.", "Our DFT code, DD-RSH-CAM single point of the perfect supercell for the step to the valence-band top (54 atoms, 1 k-point): 46 s on 16 vCPUs (Intel Xeon).", "Our DFT code, DD-RSH-CAM single point with band edges for the step to the valence-band top (6 atoms, 108 k-points): 34 s on 16 vCPUs (Intel Xeon).", "Its runs, timed or not, include those on the perfect crystal, and the semilocal search for the defect's structures."]}}